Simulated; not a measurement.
{"formula": "CrAmS3", "space_group": "Pnma", "property": "orbital make-up of the electronic states", "method": {"name": "r²SCAN, with Löwdin's projections of the states", "program": "our DFT code", "known_error": "In our tests on 61 crystals, our DFT code and VASP agreed within 0.05 eV on a centre and 1 point on a share nine times in ten, but another choice of orbitals often changes a share by 10 to 60% of itself, and typically moves a centre by 0.1 eV, or by 0.3 for an early metal's d and 0.7 for a metal's p."}, "notes": ["Our DFT code projects the states on free atoms' orbitals, made orthogonal by Löwdin's method, and our own script averages over energy, so counts and shares are approximate.", "A shell's centre is the mean energy of the middle 80% of its filled states, over all its element's atoms, and its marks are the means around their 10% and 90% points. Its count includes its share of the bonds, so a formally empty shell has one too.", "Energies are from the Fermi level, and states are counted down to −12 eV, or −17 for Cr 3d, Am 6d and S 3p. A shell may have gaps between its marks, so its centre is a mean and needn't be a level. Weight in a distant band can pull a mark far out, and the centre too.", "In reality the 5f states of Am are much changed by spin–orbit coupling and by correlation, which are left out, so their figures are only a rough guide.", "Densities of states are of both spins, and are converged to about 5%, except beside narrow peaks and in dips. Those at the Fermi level are averaged over about 0.1 eV, so beside a steep edge they take in its tail.", "The rest of the states lies in shells that aren't named, such as most elements' outer s, or in no orbital, as between the atoms. Most metals' empty p shells aren't projected on, so their neighbours' counts and shares take in part of that weight.", "The d shell of Am is wide enough to take in part of the neighbours' states, so its weight in the filled states and at the Fermi level can be too high.", "The remaining notes are on the crystal's structure and ground state.", "Nearly all the compounds of Am from which the hull is built are copies of like elements' compounds, so a missing competing phase is likelier than usual.", "A partly filled 5f shell has several states in r²SCAN, and a calculation can end in one that is up to 0.1 eV per atom above the lowest, with another gap and another ranking of the magnetic orders. In our tests against measurement, r²SCAN bound trivalent americium too weakly, by about 0.8 eV for each Am atom, and tetravalent by 0.4. So it can make americium divalent where it really isn't.", "The ground state's moments on americium are the spins alone, without the orbital moments that spin–orbit coupling brings. In trivalent americium, the usual kind, the orbital moment cancels the spin, so americium may really have no moment.", "r²SCAN puts the filled 5f levels of americium too high and the empty ones too low, which can close a gap, and then makes its magnetic order unreliable.", "Without a U, r²SCAN can turn an insulating sulfide or selenide with moments into a metal, as r²SCAN did GaV₄S₈ in our tests, though most such metals had no gap in HSE06 either.", "r²SCAN can give a metal moments that are too large, or that the real one lacks, and can choose the wrong order."], "caution": "The crystal's structure or ground state is in some doubt; see the notes after the results.", "values": {"filled_shells": {"Cr 3d": {"electrons_per_atom": 4.7, "centre_eV": -2.31, "lower_mark_eV": -5.4, "upper_mark_eV": -0.8}, "Am 6d": {"electrons_per_atom": 1.9, "centre_eV": null, "lower_mark_eV": null, "upper_mark_eV": -1.4}, "Am 5f": {"electrons_per_atom": 6.5, "centre_eV": -0.68, "lower_mark_eV": -1.6, "upper_mark_eV": -0.2}, "S 3p": {"electrons_per_atom": 4.5, "centre_eV": -3.03, "lower_mark_eV": -5.0, "upper_mark_eV": -1.1}}, "states_at_the_fermi_level_per_eV_per_atom": 0.78, "mean_states_per_eV_per_atom_in_ranges_from_the_fermi_level": {"−1.5 to 0 eV": 1.33, "−0.3 to 0 eV": 1.06, "0 to 0.3 eV": 0.57, "0 to 1.5 eV": 0.15}, "shares_at_the_fermi_level_percent": {"Am 5f": 65, "S 3p": 23, "Cr 3d": 6, "Am 6d": 3, "the rest": 2}, "states_at_the_fermi_level_per_eV_per_atom_of_its_element": {"Cr 3d": 0.25, "Am 6d": 0.12, "Am 5f": 2.53, "S 3p": 0.3}}, "structure": {"cell": {"a": 7.766, "b": 3.735, "c": 13.061}, "sites": [["Cr", "4c", 0.1623, 0.25, 0.0532], ["Am", "4c", 0.4129, 0.25, 0.8269], ["S", "4c", 0.015, 0.25, 0.8936], ["S", "4c", 0.1589, 0.25, 0.4953], ["S", "4c", 0.3045, 0.25, 0.213]], "relaxed_in": "r²SCAN", "starting_structure": "a guess, made by putting other elements into another crystal's structure, with its cell estimated from like compounds, by learned potentials and a fit to DFT's volumes"}, "ground_state": {"method": "r²SCAN", "program": "our DFT code", "energy_above_hull_meV_per_atom": 13, "magnetic_order": "ferromagnetic", "kind_of_order_is_decided_in_this_method": false}, "notes_on_the_results": {"notes": ["Part of Am 6d lies far down, among the s bands, which pull its lower mark down to −12.8 eV, and can pull its centre too, which comes out at −5.38 eV, so neither is given as a value.", "Within 1.5 eV of the Fermi level the density of states, per eV and atom and averaged over about 0.1 eV, is highest (1.73) at −0.50 eV. It stays above half of that from −1.63 to −0.08 eV, which reaches beyond those 1.5 eV. Unaveraged, it is under 0.002, as in a gap or a very light band, from about +0.48 to +1.08 eV.", "The remaining notes are on the crystal's structure and ground state.", "The magnetic order is undecided, since the lowest states are too close to rank with confidence."]}, "run_times": {"this_property": ["Our DFT code, r²SCAN single point with density of states (20 atoms, 150 k-points, 810-point k-mesh for the density of states, spin-polarised): 3.4 min on 16 vCPUs (Intel Xeon)."]}}